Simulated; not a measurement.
{"formula": "Pb8Y6OF32", "space_group": "R-3", "property": "refractive index and optical absorption", "method": {"name": "r²SCAN by independent particles, moved to HSE06's gap, without excitons, local fields, phonons or spin–orbit coupling", "program": "dft", "known_error": "In our tests on 54 crystals with direct gaps over 1.2 eV, it missed the refractive index measured below the gap by 3% on average, while Abbe numbers were about a quarter too high, and absorption near the edge was often only half the measured."}, "notes": ["If p, d or f levels of Pb form a band edge, spin–orbit coupling mixes them, which can brighten a weak or forbidden transition, though not one that parity forbids.", "The onsets share the error of HSE06's gap. In our tests on ten halides of Tl or Pb, HSE06 without spin–orbit coupling missed the measured gap by 0.3 eV on average, either way.", "In our tests on five halides of Tl or Pb, HSE06's gap with the coupling was 0.4 to 1.0 eV narrower than the measured one.", "Coordinates of k are in the reciprocal axes of the conventional cell.", "The remaining notes are on the crystal's structure and ground state.", "The gap of a halide in r²SCAN is typically 25 to 35% too narrow, by our tests.", "With spin–orbit coupling a gap in r²SCAN is usually too narrow, so it needn't be nearer the real one than the gap without."], "caution": "Some of these results are doubtful; see the notes after them.", "values": {"refractive_index_at_long_wavelengths": 1.74, "electronic_permittivity": 3.03, "refractive_index_at_589_nm": 1.77, "birefringence_at_long_wavelengths": 0.005, "birefringence_at_589_nm": 0.006, "abbe_number": 41, "onset_of_direct_absorption_at_1_per_μm_eV": 5.62, "onset_above_band_gap_eV": 0.0, "onset_of_direct_absorption_at_10_per_μm_eV": 5.64, "direct_absorption_at_589_nm_per_μm": 0, "efficiency_of_an_ideal_solar_cell_0.5_μm_thick_by_direct_absorption_percent": 0.0}, "structure": {"cell": {"a": 10.935, "c": 19.938}, "sites": [["Pb", "6c", 0, 0, 0.2665], ["Pb", "18f", 0.0383, 0.2124, 0.9213], ["Y", "18f", 0.0588, 0.2541, 0.4135], ["O", "3a", 0, 0, 0], ["F", "6c", 0, 0, 0.1421], ["F", "18f", 0.047, 0.5777, 0.1667], ["F", "18f", 0.0419, 0.257, 0.0433], ["F", "18f", 0.0367, 0.158, 0.6132], ["F", "18f", 0.0362, 0.2313, 0.7795], ["F", "18f", 0.0574, 0.2543, 0.2974]], "relaxed_in": "r²SCAN", "starting_structure": "a measured one from the Crystallography Open Database"}, "ground_state": {"method": "r²SCAN", "program": "dft", "energy_above_hull_meV_per_atom": 22, "magnetic_order": "none"}, "notes_on_the_results": {"notes": ["Every transition is moved up by 0.88 eV, which makes the least direct gap 5.62 eV, as in HSE06. That is also its band gap.", "The transition across r²SCAN's least direct gap, at the zone-boundary point k = (0.5, 0, 0.5), is forbidden or nearly so: its Kane energy 2|p|²/m is under 0.01 eV. The first transition at that point whose mean Kane energy is 1 eV or more lies 0.08 eV higher. But absorption is strong just above that gap, so the transition across the least direct gap doesn't describe the edge.", "Up to 13 eV, the mean ε₂, smoothed by 0.1 eV, has peaks of 2.2 at 5.8 eV, 1.7 at 6.7 eV, 4.4 at 7.7 eV and 3.4 at 9.5 eV.", "Spin–orbit coupling, which is left out, narrows the least direct gap by 0.56 eV, and may move the onsets by as much.", "The remaining notes are on the crystal's structure and ground state.", "The ground state's band edges weren't searched for again with spin–orbit coupling, so its gap with that may be too wide."]}, "run_times": {"this_property": ["HSE06 single point with band energies (47 atoms, 9 k-points, bands at 3 k-points): 64 s on 16 vCPUs (Intel Xeon).", "r²SCAN single point with independent-particle optics (47 atoms, 3×3×3 k-mesh, 379 bands, k·p interpolation between the k-points): 41 s on 16 vCPUs (Intel Xeon).", "r²SCAN single point with independent-particle optics (47 atoms, 3×3×3 k-mesh, 1 k-point for the optics, 120 empty bands): 24 s on 16 vCPUs (AMD EPYC).", "Together these used 34 vCPU-minutes."]}}